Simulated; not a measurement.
{"title": "The resistivity that dilute Zr adds to Ru", "method": "Plane-wave PAW DFT in our DFT code, at 570 eV with a Fermi–Dirac smearing of 0.1 eV. In a small cell of 72 sites, r²SCAN relaxed each defect from one or more shaken starts with no symmetry, and the lowest end was searched for lower electronic and magnetic states in each functional but LAK, which is run without spin, and only where r²SCAN finds no moment. A moment that gains under 0.01 eV is dropped. That form, and up to two within 0.2 eV of it, were then relaxed with their symmetry held in a large cell of 216 sites at the crystal's own lattice, which chose between them. The resistivity is that of a lone defect in the infinite metal, to all orders in the large cell's self-consistent potential (on 4×4×4 k-points), and is averaged over its equivalent sites and orientations. One at.% is one defect for each 100 of the crystal's atoms. PBEsol, RPBE and LAK take the same structure, scaled to their own volume of the crystal. It's the cold, dilute limit, with no phonons, clusters or Kondo effect, and with no spin–orbit coupling unless that is named.", "our tests": "In our r²SCAN tests on about ten symmetric defects in six good metals, a denser mesh or a smearing of 0.04 eV changed the resistivity by at most 2%, and a cell of half the size by at most 4% (or 5% for one very weak scatterer). On 28 impurities' places, about twice as many fresh starts of the same kinds found nothing lower by more than about 0.01 eV, but other kinds of start often did. The functionals' spread is no bound on the error. Where H, B, C, N, O, F, P, S, Cl or Ar stands for a host atom, it was also searched from farther off that site. That found a lower form or pair at about one site in five, as their records say. Other guests had that search only in a few roomy hosts. About 600 of the searched sites also had a wider search in VASP, which led to a still lower form or pair at about 4% of them, so some of the rest probably have one too.", "lab check": "This method passed its lab check on elemental metals. The main method differed from the measured residual resistivities of 67 solutes and vacancies, in 12 elemental metals, by 30% on average, where our limit for passing is 35%. The 6 vacancies were off by a factor of 1.6 on average (5 too high), and the 12 solutes in cobalt by a factor of 1.6 on average (11 too low). The worst was a magnetic solute, too low by a factor of 4.9 in r²SCAN, but within a quarter in three other functionals. The main method differed from 6 less certain values, among them Ru's only two, by a factor of 2.3 on average. We found no measurement for Rh, Ir or a compound.", "host": {"formula": "Ru", "structure": "hcp", "space group": "P6_3/mmc (194)", "a, b and c in r²SCAN, Å": [2.705, 2.705, 4.264]}, "defects": [{"defect": "Zr on the Ru site", "the added resistivity in the dilute limit, in µΩ·cm per at.%, as a mean over directions": {"r²SCAN": 4.45, "PBEsol": 4.43, "RPBE": 4.45, "LAK": 4.53}, "the methods' range, as % of their mean": 2, "that resistivity along each axis, in r²SCAN": {"a": 4.8, "c": 3.74}, "that resistivity from the small cell, in r²SCAN": {"relaxed": 4.41, "with the host's atoms left on their sites": 3.75}, "the relaxed defect, in r²SCAN": {"nearest atoms' distances from it, Å (and those of their sites in the perfect crystal)": ["6 Ru at 2.71 (2.64)", "6 Ru at 2.76 (2.70)"], "largest move of a host atom, Å": 0.07, "swelling of the crystal at a fixed number of sites, Å³, from the stress": 7.2, "Bader charge, e": 1.57}, "search": {"starts": 1}}], "series": ["The resistivity of Zr in place of an atom in conductors for wiring", "The resistivity of foreign atoms on the Ru site of Ru"], "structures, in r²SCAN": {"crystal": {"primitive vectors, Å": [[2.7045, 0.0, 0.0], [-1.3523, 2.3422, 0.0], [0.0, 0.0, 4.2635]], "atoms, Å": ["Ru 0 1.5615 1.0659", "Ru 1.3523 0.7807 3.1976"], "supercell, in primitive vectors": [[3, -3, 0], [-3, -6, 0], [0, 0, -4]]}, "Zr on the Ru site": {"place in the crystal, Å": [0.0, 1.561, 1.066], "nearest atoms, from there": ["Zr 0 0 0", "Ru 0 1.601 -2.189", "Ru 0 1.601 2.189", "Ru 1.387 -0.801 -2.189", "Ru 1.387 -0.801 2.189", "Ru -1.387 -0.801 -2.189", "Ru -1.387 -0.801 2.189", "Ru 2.764 0.007 0", "Ru 1.388 2.391 0", "Ru -1.388 2.391 0", "Ru 1.376 -2.397 0", "Ru -1.376 -2.397 0", "Ru -2.764 0.007 0", "Ru 2.695 1.556 -2.13", "Ru 2.695 1.556 2.13", "Ru 0 -3.111 -2.13", "Ru 0 -3.111 2.13", "Ru -2.695 1.556 -2.13", "Ru -2.695 1.556 2.13", "Ru 0 0 4.256", "Ru 0 0 -4.256"]}}, "run_times": ["r²SCAN relaxation of the perfect crystal in our DFT code (2 atoms): 9 s on 8 vCPUs (AMD EPYC).", "r²SCAN relaxations from several starts, without symmetry, in our DFT code (72 atoms): 832 s on 16 vCPUs (AMD EPYC).", "r²SCAN search for lower electronic states in our DFT code (72 atoms): 740 s on 16 vCPUs (AMD EPYC).", "PBEsol stresses of the perfect crystal, for its volume, in our DFT code (2 atoms): 14 s on 8 vCPUs (AMD EPYC).", "PBEsol search for lower electronic states in our DFT code (72 atoms): 181 s on 16 vCPUs (AMD EPYC).", "RPBE stresses of the perfect crystal, for its volume, in our DFT code (2 atoms): 15 s on 8 vCPUs (AMD EPYC).", "RPBE search for lower electronic states in our DFT code (72 atoms): 149 s on 16 vCPUs (AMD EPYC).", "r²SCAN relaxation in our DFT code (216 atoms): 343 s on 16 vCPUs (AMD EPYC).", "r²SCAN residual resistivity in our DFT code, in which at least one calculation stopped for want of memory: 451 s on 16 vCPUs (AMD EPYC).", "r²SCAN residual resistivity in our DFT code (216 atoms): 1,165 s on 32 vCPUs (Intel Xeon).", "PBEsol residual resistivity in our DFT code, in which at least one calculation stopped for want of memory: 483 s on 16 vCPUs (Intel Xeon).", "PBEsol residual resistivity in our DFT code (216 atoms): 434 s on 32 vCPUs (AMD EPYC).", "RPBE residual resistivity in our DFT code, in which at least one calculation stopped for want of memory: 451 s on 16 vCPUs (AMD EPYC).", "RPBE residual resistivity in our DFT code (216 atoms): 1,256 s on 32 vCPUs (Intel Xeon).", "LAK stresses of the perfect crystal, for its volume, in our DFT code (2 atoms): 19 s on 8 vCPUs (AMD EPYC).", "LAK residual resistivity in our DFT code, in which at least one calculation stopped for want of memory: 265 s on 16 vCPUs (AMD EPYC).", "LAK residual resistivity in our DFT code (216 atoms): 321 s on 32 vCPUs (AMD EPYC).", "r²SCAN residual resistivity in our DFT code, 2 runs (72 atoms): 116 to 152 s each on 16 vCPUs (AMD EPYC).", "r²SCAN single point on the perfect supercell in our DFT code, 2 runs (72 to 216 atoms): 18 to 61 s each on 16 vCPUs (AMD EPYC).", "PBEsol single point on the perfect supercell in our DFT code (216 atoms): 57 s on 16 vCPUs (AMD EPYC).", "RPBE single point on the perfect supercell in our DFT code (216 atoms): 56 s on 16 vCPUs (AMD EPYC).", "r²SCAN stresses of the perfect crystal, for its volume, in our DFT code (2 atoms): 17 s on 8 vCPUs (AMD EPYC)."]}